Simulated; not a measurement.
{"formula": "HgRu(SO4)2", "space_group": "P-1", "property": "magnetic ground state among collinear orders", "method": {"name": "r²SCAN", "program": "dft", "known_error": "On insulators without a U in our tests, it told rightly whether a magnet has a net moment or is an antiferromagnet in 124 of 135, missed measured ordered moments by 0.4 μB on average, and gave an order to 9 of 22 that really have none. Its competing phases and elements may have used any of our builds. Put on one zero, their energies agreed within 0.13 meV per atom in nine of ten, but about one magnetic run in fifty ended in another state."}, "notes": ["The moments are spins alone, and a site's is that within a sphere whose radius is about 0.4 of its atom's shortest bond. That holds only a third to three quarters of a 4d or 5d ion's spin.", "A label such as O2 counts that element's sites, in the structure's order.", "The values with spin–orbit coupling rest on a further run, with no atom moved and the spins started along c. All the others leave it out.", "The magnetic orders were compared without spin–orbit coupling, which is strong on Ru, and can change which is lowest."], "caution": "Some of these results are doubtful; see the notes after them.", "values": {"magnetic_order": "antiferromagnetic", "kind_of_order_is_decided_in_this_method": true, "net_moment_μB_per_formula_unit": 0.0, "site_moments_μB": {"Hg": [0.32, -0.32], "Ru": [0.68, -0.68], "O2": [0.07, -0.07]}, "with_spin_orbit": {"sizes_of_spin_moments_μB": {"Hg": 0.32, "Ru": 0.68}}, "without_it_on_the_same_k_points": {"sizes_of_spin_moments_μB": {"Hg": 0.32, "Ru": 0.68}}, "list_of_orders_from_another_structure_or_filling": [{"order": "parallel spins", "energy_meV_per_magnetic_atom": 0}, {"order": "spins opposed in half of the Hg–Ru pairs at 4.16 Å, none of the Hg–Hg pairs at 4.80 Å and none of the Ru–Ru pairs at 4.80 Å", "energy_meV_per_magnetic_atom": 0.5}, {"order": "parallel spins with the moments on Hg reversed", "energy_meV_per_magnetic_atom": 1.7}, {"order": "spins opposed in all of the Hg–Ru pairs at 4.16 Å, half of the Hg–Hg pairs at 4.80 Å and half of the Ru–Ru pairs at 4.80 Å", "energy_meV_per_magnetic_atom": 4.9}, {"order": "the ground state's order (spins opposed in none of the Hg–Ru pairs at 4.16 Å, half of the Hg–Hg pairs at 4.80 Å and half of the Ru–Ru pairs at 4.80 Å)", "energy_meV_per_magnetic_atom": 16.3}]}, "structure": {"cell": {"a": 4.765, "b": 4.823, "c": 8.029, "alpha": 84.32, "beta": 85.13, "gamma": 64.89}, "sites": [["Hg", "1a", 0, 0, 0], ["Ru", "1b", 0, 0, 0.5], ["S", "2i", 0.3768, 0.3777, 0.3029], ["O", "2i", 0.2416, 0.2591, 0.4506], ["O", "2i", 0.2704, 0.7897, 0.6932], ["O", "2i", 0.2879, 0.3423, 0.1422], ["O", "2i", 0.2961, 0.7078, 0.3263]], "relaxed_in": "r²SCAN", "starting_structure": "a calculated one from the Alexandria database"}, "ground_state": {"method": "r²SCAN", "program": "dft", "energy_above_hull_meV_per_atom": 74}, "notes_on_the_results": {"notes": ["By their coarse meshes of k-points, the list's energies can be several meV off.", "The runs in the list of orders had another structure, spin state or filling of the orbitals than the ground state, so their energies don't measure the coupling of its spins.", "The crystal's relaxation began in space group C2/m with 12 atoms in the primitive cell, and didn't keep that symmetry.", "Spins are parallel out to 4.76 Å, and opposed in all of the Ru–Ru pairs at 4.82 Å and in all at 5.14 Å. The spins form alternating (010) layers, 4.4 Å apart.", "This is the lowest state found from 17 collinear starts. The list's distances and energies, per Ru, are from rougher runs with fewer k-points, on the structure to which parallel spins first relaxed. With the two compared states relaxed and with the full k-points, this state lies 12.1 meV per Ru below parallel spins. The list leaves out further states, from +11.7 up.", "This order ends lower than in the list, after a relaxation that strains the crystal by up to 4.0% and shifts atoms by up to 0.29 Å.", "Parallel spins gain 50 meV per Ru by a distortion that changes the crystal's symmetry, to which an opposed order led, and the comparison allows for that.", "Without a U, the gap in r²SCAN of a compound with moments on an open d shell can be several times too narrow."]}}